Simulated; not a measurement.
{"formula": "Zr6ZnC4", "space_group": "Cmcm", "property": "electric field gradients and quadrupole couplings", "method": {"name": "r²SCAN", "program": "dft", "known_error": "In our tests on 74 crystals, 83 quadrupole couplings of various elements lay typically 10% from the measured ones, and within 25% four times in five, though small ones can be far off."}, "notes": ["The gradients are for atoms at rest. Vzz is the tensor's principal value of largest size. A coupling is the size of eQVzz/h, for the isotope's tabulated quadrupole moment Q (Stone, IAEA, INDC(NDS)-0833, 2021). A site's number counts its element's sites in the structure's order."], "caution": "Some of these results are doubtful; see the notes after them.", "values": {"sites": {"Zr1": {"Vzz_1e21_V_per_m2": -2.93, "asymmetry": 0.54, "isotope": "91Zr", "quadrupole_coupling_size_MHz": 12.5, "highest_NQR_line_MHz": 3.55}, "Zr2": {"Vzz_1e21_V_per_m2": -9.64, "asymmetry": 0.01, "isotope": "91Zr", "quadrupole_coupling_size_MHz": 41.0, "highest_NQR_line_MHz": 12.3}, "Zr3": {"Vzz_1e21_V_per_m2": 5.0, "asymmetry": 0.08, "isotope": "91Zr", "quadrupole_coupling_size_MHz": 21.3, "highest_NQR_line_MHz": 6.38}, "Zr4": {"Vzz_1e21_V_per_m2": 1.55, "asymmetry": 0.84, "isotope": "91Zr", "quadrupole_coupling_size_MHz": 6.6, "highest_NQR_line_MHz": 1.79}, "Zn": {"Vzz_1e21_V_per_m2": -1.86, "asymmetry": 0.88, "Vzz_axis": "along c", "isotope": "67Zn", "quadrupole_coupling_size_MHz": 5.49, "highest_NQR_line_MHz": 1.48}, "C1": {"Vzz_1e21_V_per_m2": -0.33, "asymmetry": 0.18}, "C2": {"Vzz_1e21_V_per_m2": -0.8, "asymmetry": 0.56}}}, "structure": {"cell": {"a": 3.383, "b": 11.201, "c": 17.651}, "sites": [["Zr", "4a", 0, 0, 0], ["Zr", "4c", 0, 0.152, 0.25], ["Zr", "8f", 0, 0.2749, 0.5778], ["Zr", "8f", 0, 0.4626, 0.1507], ["Zn", "4c", 0, 0.8412, 0.25], ["C", "8f", 0, 0.0892, 0.1226], ["C", "8f", 0, 0.3613, 0.04]], "relaxed_in": "r²SCAN", "starting_structure": "a calculated one from the Alexandria database"}, "ground_state": {"method": "r²SCAN", "program": "dft", "energy_above_hull_meV_per_atom": 9, "magnetic_order": "none"}, "notes_on_the_results": {"notes": ["At Zn, a coarser mesh of k-points changes the gradient by 5%.", "At Zr1, Zr2, Zr3, Zr4, C1 and C2, a coarser mesh of k-points may change the gradient by up to a quarter, or by 0.04 × 10²¹ V/m² where it is small.", "Where the asymmetry is near 1, Vzz's sign and axis say little."]}, "run_times": {"this_property": ["r²SCAN single point with electric field gradients, 2 runs (22 atoms): 20 s (300 k-points) and 31 s (588 k-points) on 16 vCPUs (AMD EPYC)."]}}